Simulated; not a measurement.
{"formula": "BaHg2O2Cl2", "space_group": "P4/mbm", "property": "effective masses", "method": {"name": "r²SCAN without spin–orbit coupling or phonons, as the bare bands' conductivity masses, averaged over each edge's carriers at 300 K", "program": "The DFT code and BoltzTraP2 26.3.1", "known_error": "In our tests against HSE06 with spin–orbit coupling, r²SCAN's mean masses were 8% off for the electrons of 12 semiconductors and 13% off for the holes of nine, which were mostly too light."}, "notes": ["A carrier's mass is the harmonic mean over directions.", "The distance to the next band is the least at one k-point, among the states within 0.1 eV of the edge.", "Spin–orbit coupling on its heavy atoms can change the masses markedly.", "The remaining notes are on the crystal's structure and ground state.", "The gap in r²SCAN is typically 20 to 30% too narrow, by our tests."], "caution": "Some of these results are doubtful; see the notes after them.", "values": {"electron_mass_mₑ": 0.41, "electron_masses_by_direction_mₑ": {"in the ab plane": 0.36, "along c": 0.56}, "electron_density_of_states_mass_mₑ": 0.41, "effective_density_of_conduction_states_at_300_K_per_cm3": 6.5e+18, "conduction_bottom_at": "Γ", "distance_to_the_next_conduction_band_eV": 1.05, "hole_mass_mₑ": 1.2, "hole_masses_by_direction_mₑ": {"in the ab plane": 1.6, "along c": 0.72}, "hole_density_of_states_mass_mₑ": 2.1, "effective_density_of_valence_states_at_300_K_per_cm3": 7.6e+19, "valence_top_at": "M", "distance_to_the_next_valence_band_eV": 0.0}, "structure": {"cell": {"a": 11.906, "c": 4.343}, "sites": [["Ba", "4g", 0.1361, 0.6361, 0], ["Hg", "8j", 0.078, 0.1727, 0.5], ["O", "8j", 0.086, 0.7714, 0.5], ["Cl", "2a", 0, 0, 0], ["Cl", "2c", 0, 0.5, 0.5], ["Cl", "4g", 0.329, 0.829, 0]], "relaxed_in": "r²SCAN", "starting_structure": "a calculated one from the Materials Project"}, "ground_state": {"method": "r²SCAN", "program": "dft", "energy_above_hull_meV_per_atom": 0, "magnetic_order": "none"}, "notes_on_the_results": {"notes": ["Two bands meet at the valence top, to within 5 meV.", "With spin–orbit coupling the valence top is at Γ, so the holes' masses may differ from these."]}, "run_times": {"this_property": ["r²SCAN single point with band energies, 6 runs (28 atoms, 16 k-points): from 13 s (bands at 18 k-points) to 68 s (bands at 320 k-points) on 16 vCPUs (AMD EPYC), summing to 4.4 min.", "BoltzTraP2, band interpolation and Boltzmann transport (28 atoms, 7 bands, 242 irreducible k-points): 5 s on 4 vCPUs (AMD EPYC).", "Together these used 70 vCPU-minutes."]}}